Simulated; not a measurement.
{"film": "Mo", "face": "Mo(110)", "precursor": "MoO2(acac)2", "co_reactants": ["H2O"], "abbreviations": {"Hacac": "acetylacetone (enol), C5H8O2", "acac": "acetylacetonate, C5H7O2"}, "about": "A calculated cycle of thermal atomic layer deposition (ALD), in growth on one face of the film itself, so it says nothing of nucleation on another material. Its values are calculated, and use a measurement only where they say so. The precursor and the process may never have been tried, and volatility wasn't calculated. * marks an adsorbed species, (g) a gas and (s) a solid. Formulas show which atoms are joined, and no multiple bonds.", "caveat": "In rev-vdW-DF2's tests of this slab with Cl, CO and an adatom, a finer k-mesh than the energies' moved an energy of adsorption by up to 0.03 eV (1.5%), a wider cell (where the site was the same) by 0.02 eV (0.8%), and more held layers by 0.02 eV (0.9%), where the percentages are of those energies' mean size.", "series": ["Thermal ALD on Mo(110) with H2O, in which the metal's precursor changes", "Thermal ALD on Mo(110) from MoO2(acac)2, in which the co-reactant changes", "Thermal ALD from MoO2(acac)2 and H2O, in which the film or its face changes"], "conditions": "MoO2(acac)2 at 10 Pa for 2 s, then H2O at 100 Pa for 10 s, each followed by 5 s in vacuum.", "method": {"slab": "The slab was cut from the crystal at rev-vdW-DF2's lattice (a = 3.149 Å), and is 6.7 Å thick, with its lowest 50% of atoms held.", "dft": "Plane-wave PAW DFT in our DFT code. Each adsorbed fragment and each step was calculated alone on a slab about 11 to 14 Å wide. Learned potentials proposed poses and paths, and rev-vdW-DF2 gave the structures and the adsorbates' harmonic vibrations. r²SCAN+rVV10, optB88-vdW and RPBE are single points on those. optB88-vdW is close kin to rev-vdW-DF2, so their agreement shows little. RPBE has no dispersion, and can leave a molecule unbound on those structures, which acts as a false barrier to its landing, so its kinetics means little for bulky precursors.", "network": "The steps were listed by rule: the loss of each ligand, the scissions of small fragments, chosen transfers of H and of ligands, and the ways to volatile products. A step outside that list may be faster. A metal complex or silane that any of our cycles doses is taken only in the pose in which it lands, even where a step makes it on the face. Some have a form that is lower by 0.2 to about 2 eV, so such a step can be far too slow. A larger ligand breaks down only by the one or two routes that a rough search with the learned potential PET-MAD found easiest, and takes H in one order. That choice matters: for one Ru precursor, adding other cycles' carbon fragments cut the growth 7 to 600 times, and the precursor's own deposition thousands of times.", "rates": "Harmonic transition-state theory, on the adsorbates' own modes less a saddle's lowest, with those under 50 cm⁻¹ raised to that, and ideal gases with their full entropy. There's no tunnelling, and equivalent paths count once. Diffusion and a molecule's landing in its adsorbed state are assumed to have no barrier. An atom joins or leaves a solid, with no barrier, as a bare adatom. On a flat face a lone one usually lies well above the solid, so the last ligand may leave more easily at a real step or island. A metal atom can also do so with one of the face's O, as at a kink, and in a further run with one halogen. Either can give etching, which may or may not be real. Where DFT's layers of a compound film's own elements, or of Al or Zn, gather into islands, atoms also pass straight between those and the solids, which can speed etching as well as growth, though a step's values are a lone adatom's. Other atoms first have to leave theirs.", "simulation": "Our own mean-field rate equations, with 15 sites a nm² and nothing fitted to measurements, ran from the clean face for up to 100 cycles. Residues can go on building up for thousands, so even a growth that isn't marked as still changing may later fall, or stop. By-products never return, one with a metal, Si or B but no C or H leaves no faster than its vapour pressure in that functional allows (where it isn't also a reactant, and the calculated solids and 100 Pa of O2 can make it up; RPBE's is often many powers of ten above the others', and can give false etching), and the face keeps its structure. In a cycle, residues stay on top and block the face, and a solid that their chemical potentials favour is only noted. The precursor was also run by itself, on the steps that all its cycles on this face share, and once more with its metal's carbides, nitrides, oxides and phosphides free to grow and one atomic layer of the film within reach. Any carbon of its own can also become graphite, with no barrier, in a third such run, and in no other. In those three its own O, and its N except on a nitride, are crowded as its other fragments are. No other solid has a surface of its own, so the model can miss the growth of an oxide that ends a real window. The cycles ended sooner only where they repeated exactly, or were very slow to integrate. Any others are marked as still changing if their deposit varied by over 5% plus 0.005 atoms a nm² in the last 30, unless they swing. A swing's mean can depend on the time steps. Bare foreign adatoms that are under 1e-20 a site name no solid, unless the face also holds islands of them, or bare carbon chains.", "crowding": "A fragment's binding weakens as in DFT's layers of it, or of one with the same two or more atoms other than H, and steeply beyond the densest, which a small cell can make too sharp for a large ligand. Any other, and NH3, is raised by the layer's spreading pressure times its van der Waals footprint, and if it's volatile by at most its binding. Any attraction in DFT's layers is left out, unless single atoms gather into islands. A gas with a calculated vapour pressure counts as volatile above 1e-4 Pa, a sharp switch that can itself start or stop the growth. Only this cycle's own layers lend their curves, so another cycle on this face may crowd the same fragment differently. A molecule that may lie on top of the layer takes almost no room, so one that evaporates slowly can pile up past a layer. A metal complex's saddle is raised as its reactants are, and any other by the mean of its two sides. There are no hydrogen bonds between unlike species, so NH3 and H2O are hindered too much. In 5678 of our rev-vdW-DF2 calculations of a fragment or a saddle in a layer of another, made after this rule was chosen, the mean rise was 0.52 eV, and 0.80 eV by this rule, whose mean error was 0.50 eV (77% of the rises' mean size). 40% of those layers were of O, CO, Cl or F, and 75% on pure metals. A full layer can jam, since a step's products need their whole size in it, which can give a false lack of growth. Growth can be very sensitive to those sizes: making one residue 7% smaller cut one cycle's a hundredfold, and giving fragments that differ only in H their own sizes, in place of one, moved some onsets by over 200 K, in several functionals alike. The model also assumes that H crowds only H, that bare metal atoms crowd only each other, that a co-reactant's own O, N, halogen, Si, B, Al or Zn species crowd only each other (but for O beside a halide or oxide precursor), and that all the rest crowd each other. In DFT's layers those groups do crowd each other. The assumption stands in for a real layer's defects and for reactions on top of it, so the groups' amounts can add up to more than a real face holds. One further run has a single group. Where a layer was calculated in two cells, and its lone fragment binds more strongly in the wider one than in the narrower, that gain is left out, as is any smaller repulsion."}, "checks_against_measurements": ["This model missed our pass mark against published processes (70% of each outcome right, and temperatures within 50 K, better than guessing their median and 75% in order). So did an earlier version, whose cases guided its changes. It ran at its own doses, on flat faces, and is fitted to no case, but wasn't built blind to any. Growth counted, self-limited or not, at any temperature that the paper tried, unless one foreign solid stayed favoured. The figures are rev-vdW-DF2's. Its new cases are too few for a pass. Of 6 processes that grew the metal, it grew it in 3, but all of those are just old cases with one more dose. In 6 that grew an oxide or a nitride, it grew no metal, but nothing else either. For 7 precursors, its temperatures of decomposition were a mean 219 K from the published ones (42% of the absolute temperature; +162 K with its sign), or 120 K (23%; +40 K) if their carbon can become graphite, against 85 K for guessing their median. Many of the published ones are only upper bounds, and one is disputed. On the old cases, which are no test of the changes, it grew the metal in 19 of the 24 that did (RPBE in 4, and rev-vdW-DF2 in 2 if every adsorbate crowds every other), and wrongly in 3 of the 11 that didn't. It was off by 78 K (16%; +58 K) in 18 lowest reported temperatures of growth, against 47 K for guessing, and by 267 K (50%; +255 K) in 8 of decomposition, or 126 K (24%; +37 K) with graphite, against 86 K. Temperatures outside 50 to 650 °C count as those ends, and without graphite 9 of the 15 precursors didn't decompose below 650 °C. Most of the processes that grew the metal burn the ligands of Ru, Rh or Ir, and none confirms the model's growth from a chloride, or of a silicide or an aluminide.", "Every one was too far uphill in every method, so the methods' spread doesn't show this error. VASP repeated three of them in all but RPBE, and was a further 0.05 to 0.36 eV uphill (2% to 13% of the error). In rev-vdW-DF2, 93 differences between them of over 0.3 eV (5.1 on average) were 15% off, and 95% had the right sign. So rev-vdW-DF2 missed our pass mark (0.5 eV and 15%). For 3 that burn two precursors' ligands, the mean absolute error was 5.53 eV (8.9% of the mean size) in rev-vdW-DF2, 4.46 (7.1%) in r²SCAN+rVV10, 5.67 (9.1%) in optB88-vdW and 4.88 (7.8%) in RPBE. So rev-vdW-DF2 missed our pass mark (the same).", "Against 15 barriers of small molecules on Ru, Rh, Ir and NiAl, derived from measurements (three are those of functionals that match molecular beams, one of them RPBE), the mean absolute error was 0.41 eV (46% of the mean size) in rev-vdW-DF2, 0.50 (55%) in r²SCAN+rVV10, 0.35 (39%) in optB88-vdW and 0.16 (18%) in RPBE. On average rev-vdW-DF2 put the 7 from the gas 0.56 eV (77%) too low, the 5 splittings on the surface 0.29 eV (31%) too low and the 3 recombinations 0.28 eV (22%) too high. In rev-vdW-DF2, 29 differences between them of over 0.2 eV (0.87 on average) were 58% off, and 86% had the right sign. So rev-vdW-DF2 missed our pass mark (0.2 eV and 25%, with differences under 50% off and 85% right in sign). RPBE met it. Trends between faces are barely tested. No measured case had a halogen, a precursor or a large ligand, or was on Mo or a silicide.", "Against 9 binding energies of H, O and small molecules on Ru, Rh and Ir, derived from measurements, the mean absolute error was 0.33 eV (29% of the mean size) in rev-vdW-DF2, 0.49 (43%) in r²SCAN+rVV10, 0.33 (29%) in optB88-vdW and 0.29 (25%) in RPBE. In rev-vdW-DF2, all of them were too strong. RPBE's error is mostly that of NH₃ and two alkanes, which it binds too weakly or not at all. In rev-vdW-DF2, 7 differences between them of over 0.2 eV (0.61 on average) were 25% off, and 100% had the right sign. So rev-vdW-DF2 missed our pass mark (0.2 eV and 25%, with differences under 50% off and 85% right in sign). Trends between faces are barely tested. No measured case had a halogen, a precursor or a large ligand, or was on Mo or a compound."], "this_network": {"fragments": 97, "steps": {"with a saddle": 177, "with no saddle on their lowest proposed path": 1, "with an estimated top": 8}, "layers": 11}, "how_steps_are_given": "Each functional's list is the reaction energy and the barrier (electronic, in eV), and log10 of the rate constant per second at 200, 300 and 400 °C. All are for the bare face, and count from reactants that lie apart, so crowding changes them. A rate is the constant times each reactant's coverage, and a landing's is for one site at its dose's pressure. The bonds and the prefactor are rev-vdW-DF2's, and the prefactor goes with the electronic barrier at 300 °C. The lists of fastest steps rank only scissions, chosen transfers and desorption, and not additions or most other reverse steps, which may be faster.", "cycle": {"simulation": "rev-vdW-DF2's at 400 °C", "outcome": "no growth of Mo, with solid MoO2 favoured", "route": "A closed route for one unit of film, which doesn't run at any useful rate. It's pieced together from the commonest steps in any of that simulation's cycles, with a preference for taking up a co-reactant and for ordinary by-products.", "net": {"reaction": "MoO2(acac)2(g) + 3 H2O(g) → Mo(s) + 1/2 C2H4(g) + 9 HCHO(g)", "electronic energy, and free energy at 200, 300 and 400 °C with each gas at 1 bar, in eV": {"rev-vdW-DF2": [11.94, 6.81, 5.9, 5.01], "r²SCAN+rVV10": [13.03, 7.9, 6.99, 6.1], "optB88-vdW": [11.89, 6.76, 5.86, 4.97], "RPBE": [10.27, 5.14, 4.24, 3.34]}, "agreement": "The functionals agree on the sign at 300 °C, where they differ by up to 2.75 eV, or 48% of its mean size.", "by_other_methods": {"about": "Enthalpy at 298 K, partly from measurement. The gases and the solid's free atoms are in each method, in Gaussians, with rev-vdW-DF2's vibrations. The atoms condense by their elements' measured enthalpies of sublimation (CRC Handbook, 2000), and a compound forms from its elements in rev-vdW-DF2. It has no spin–orbit coupling, whose lowering of a heavy atom would put deposition further downhill. No rate or simulation uses it. Against the tabulated enthalpies of 12 reductions of gaseous halides and oxides by H₂, the mean absolute error was 0.46 eV (20% of the mean size) in ωB97M-V, 0.55 (23%) in ωB97M(2) and 0.35 (15%) in CCSD(T). So ωB97M-V missed our pass mark (0.5 eV and 15%). On the 26 reactions by which the slabs' methods were checked, the mean absolute error was 0.72 eV (21% of the mean size) in ωB97M-V, 0.85 (25%) in ωB97M(2) and 0.32 (9.4%) in CCSD(T). On the 3 that burn ligands, the mean absolute error was 1.68 eV (2.7% of the mean size) in ωB97M-V, 1.68 (2.7%) in ωB97M(2) and 0.32 (2.1%) in CCSD(T) (on the 1 that gave a value). No scored case had Rh or Ir.", "enthalpy_at_25_°C_eV": {"CCSD(T)": 10.05, "ωB97M-V": 9.74, "ωB97M(2)": 10.64}}}, "doses": [{"dose": "MoO2(acac)2", "sum": "MoO2(acac)2(g) + 6 H* + 3 O* → Mo(s) + 1/2 C2H4(g) + 9 HCHO(g)", "steps": [{"step": "MoO2(acac)2(g) → MoO2(acac)2*", "rev-vdW-DF2": [-6.0, 0.0, 3.7, 3.6, 3.6], "r²SCAN+rVV10": [-6.67, 0.0, 3.7, 3.6, 3.6], "optB88-vdW": [-5.95, 0.0, 3.7, 3.6, 3.6], "RPBE": [-2.74, 0.0, 3.7, 3.6, 3.6]}, {"step": "MoO2(acac)2* → MoO2(acac)* + acac*", "rev-vdW-DF2": [0.04, 12.0, 12.1, 12.2], "r²SCAN+rVV10": [-1.7, 0.09, 11.5, 11.7, 11.8], "optB88-vdW": [-1.32, 0.04, 12.1, 12.2, 12.3], "RPBE": [-0.49, 0.23, 10.1, 10.5, 10.8], "bonds_at_the_saddle": "Mo–O 2.63 Å", "log10_prefactor": 12.5}, {"step": "MoO2(acac)* → MoO(acac)* + O*", "rev-vdW-DF2": [-0.91, 0.22, 10.4, 10.9, 11.3], "r²SCAN+rVV10": [-0.95, 0.3, 9.6, 10.2, 10.7], "optB88-vdW": [-1.0, 0.12, 11.5, 11.8, 12.0], "RPBE": [-1.32, 0.0, 13.0, 13.1, 13.1], "bonds_at_the_saddle": "Mo–O 2.63 Å", "log10_prefactor": 12.9}, {"step": "MoO(acac)* → Mo(acac)* + O*", "rev-vdW-DF2": [0.27, 0.96, 3.1, 4.9, 6.1], "r²SCAN+rVV10": [0.31, 1.03, 2.5, 4.3, 5.7], "optB88-vdW": [0.24, 0.93, 3.5, 5.2, 6.4], "RPBE": [0.15, 0.88, 4.0, 5.6, 6.7], "bonds_at_the_saddle": "Mo–O 2.99 Å", "log10_prefactor": 13.4}, {"step": "Mo(acac)* → Mo(CH3C(O)CC(CH3)O)* + H*", "rev-vdW-DF2": [-0.36, 0.57, 8.2, 9.1, 9.8], "r²SCAN+rVV10": [-0.4, 0.6, 8.0, 8.9, 9.6], "optB88-vdW": [-0.37, 8.0, 8.9, 9.6], "RPBE": [-0.41, 0.54, 8.5, 9.4, 10.0], "bonds_at_the_saddle": "C–H 1.59 Å", "log10_prefactor": 14.2}, {"step": "Mo(CH3C(O)CC(CH3)O)* → Mo* + CH3C(O)CC(CH3)O*", "rev-vdW-DF2": [-0.32, 0.53, 7.0, 8.0, 8.6], "r²SCAN+rVV10": [-0.32, 0.54, 6.9, 7.9, 8.6], "optB88-vdW": [-0.3, 0.52, 7.1, 8.1, 8.7], "RPBE": [-0.23, 0.62, 6.1, 7.2, 8.0], "bonds_at_the_saddle": "Mo–O 2.61 Å", "log10_prefactor": 12.6}, {"step": "acac* → CH3C(O)CC(CH3)O* + H*", "rev-vdW-DF2": [-0.52, 0.48, 9.3, 10.0, 10.5], "r²SCAN+rVV10": [-0.54, 0.42, 10.0, 10.6, 11.0], "optB88-vdW": [-0.47, 0.6, 8.1, 9.0, 9.6], "RPBE": [-0.58, 0.58, 8.3, 9.2, 9.8], "bonds_at_the_saddle": "C–H 1.56 Å", "log10_prefactor": 14.3}, {"step": "CH3C(O)CC(CH3)O* → CH3CCC(CH3)O* + O*", "times": "2", "rev-vdW-DF2": [-1.7, 0.3, 9.8, 10.3, 10.7], "r²SCAN+rVV10": [-1.89, 0.22, 10.7, 11.1, 11.3], "optB88-vdW": [0.32, 9.7, 10.2, 10.6], "RPBE": [-1.64, 0.47, 8.0, 8.9, 9.4], "bonds_at_the_saddle": "C–O 1.88 Å", "log10_prefactor": 13.0}, {"step": "CH3CCC(CH3)O* → CH3CCCCH3* + O*", "times": "2", "rev-vdW-DF2": [-1.42, 0.23, 10.9, 11.2, 11.5], "r²SCAN+rVV10": [-1.5, 0.27, 10.5, 11.0, 11.3], "optB88-vdW": [-1.4, 0.22, 11.0, 11.3, 11.6], "RPBE": [-1.36, 0.24, 10.8, 11.2, 11.5], "bonds_at_the_saddle": "C–O 1.80 Å", "log10_prefactor": 13.3}, {"step": "CH3CCCCH3* → CH3CCCCH2* + H*", "times": "2", "rev-vdW-DF2": [-0.1, 0.6, 7.8, 8.7, 9.3], "r²SCAN+rVV10": [-0.15, 0.62, 7.5, 8.5, 9.1], "optB88-vdW": [-0.08, 0.67, 7.0, 8.0, 8.8], "RPBE": [-0.01, 0.68, 6.9, 8.0, 8.7], "bonds_at_the_saddle": "C–H 1.60 Å", "log10_prefactor": 13.9}, {"step": "CH3CCCCH2* → CH3CCCCH* + H*", "times": "2", "rev-vdW-DF2": [-0.72, 0.41, 9.8, 10.4, 10.7], "r²SCAN+rVV10": [-0.86, 0.34, 10.6, 11.0, 11.2], "optB88-vdW": [-0.63, 0.53, 8.5, 9.3, 9.8], "RPBE": [-0.56, 0.56, 8.2, 9.0, 9.6], "bonds_at_the_saddle": "C–H 1.46 Å", "log10_prefactor": 13.9}, {"step": "CH3CCCCH* → CH2CCCCH* + H*", "times": "2", "rev-vdW-DF2": [0.05, 0.62, 7.6, 8.5, 9.2], "r²SCAN+rVV10": [0.02, 0.64, 7.3, 8.3, 9.0], "optB88-vdW": [0.07, 0.69, 6.9, 7.9, 8.7], "RPBE": [0.15, 0.73, 6.5, 7.6, 8.4], "bonds_at_the_saddle": "C–H 1.58 Å", "log10_prefactor": 14.0}, {"step": "CH2CCCCH* → CHCCCCH* + H*", "times": "2", "rev-vdW-DF2": [-0.5, 0.52, 8.6, 9.3, 9.8], "r²SCAN+rVV10": [-0.64, 0.45, 9.3, 9.9, 10.3], "optB88-vdW": [-0.39, 0.67, 7.0, 8.0, 8.7], "RPBE": [-0.34, 0.69, 6.8, 7.8, 8.5], "bonds_at_the_saddle": "C–H 1.46 Å", "log10_prefactor": 13.8}, {"step": "CHCCCCH* → CHCCC* + CH*", "times": "2", "rev-vdW-DF2": [-0.7, 0.53, 8.0, 9.0, 9.6], "r²SCAN+rVV10": [-0.81, 0.53, 8.1, 9.0, 9.7], "optB88-vdW": [-0.76, 0.51, 8.2, 9.1, 9.7], "RPBE": [-0.75, 0.52, 8.1, 9.0, 9.7], "bonds_at_the_saddle": "C–C 1.97 Å", "log10_prefactor": 13.6}, {"step": "CHCCC* → CHC* + C2*", "times": "2", "rev-vdW-DF2": [-0.93, 0.56, 7.3, 8.3, 9.0], "r²SCAN+rVV10": [-1.02, 0.61, 6.8, 7.9, 8.7], "optB88-vdW": [-0.99, 0.56, 7.4, 8.4, 9.1], "RPBE": [-0.98, 0.57, 7.2, 8.2, 9.0], "bonds_at_the_saddle": "C–C 1.91 Å", "log10_prefactor": 13.3}, {"step": "CHC* → C2* + H*", "times": "2", "rev-vdW-DF2": [-0.15, 1.0, 3.8, 5.5, 6.6], "r²SCAN+rVV10": [-0.21, 1.02, 3.6, 5.3, 6.5], "optB88-vdW": [-0.14, 1.05, 3.3, 5.1, 6.3], "RPBE": [-0.1, 1.05, 3.3, 5.0, 6.3], "bonds_at_the_saddle": "C–H 1.39 Å", "log10_prefactor": 14.3}, {"step": "C2* → 2 C*", "times": "4", "rev-vdW-DF2": [0.13, 1.78, -5.2, -2.0, 0.3], "r²SCAN+rVV10": [0.1, 1.82, -5.6, -2.3, 0.1], "optB88-vdW": [0.21, 1.78, -5.1, -1.9, 0.4], "RPBE": [0.35, 1.74, -4.7, -1.5, 0.7], "bonds_at_the_saddle": "C–C 2.06 Å", "log10_prefactor": 13.7}, {"step": "CH* → C* + H*", "rev-vdW-DF2": [-0.01, 1.11, 2.3, 4.2, 5.5], "r²SCAN+rVV10": [-0.03, 1.18, 1.5, 3.5, 4.9], "optB88-vdW": [0.04, 1.17, 1.6, 3.6, 5.0], "RPBE": [0.16, 1.24, 0.9, 3.0, 4.5], "bonds_at_the_saddle": "C–H 1.53 Å", "log10_prefactor": 13.9}, {"step": "2 CH* → C2H2*", "times": "1/2", "rev-vdW-DF2": [0.02, 1.09, 0.9, 3.0, 4.4], "r²SCAN+rVV10": [0.13, 1.2, -0.2, 2.1, 3.7], "optB88-vdW": [0.04, 1.1, 0.8, 2.9, 4.4], "RPBE": [0.05, 1.12, 0.7, 2.8, 4.3], "bonds_at_the_saddle": "C–C 2.02 Å", "log10_prefactor": 12.6}, {"step": "C2H2* + H* → CH2CH*", "times": "1/2", "rev-vdW-DF2": [1.13, 1.17, -0.2, 2.1, 3.7], "r²SCAN+rVV10": [1.24, 1.27, -1.2, 1.3, 3.0], "optB88-vdW": [1.1, -0.1, 2.2, 3.8], "RPBE": [1.1, 1.15, 0.1, 2.3, 3.9], "bonds_at_the_saddle": "C–H 1.18 Å", "log10_prefactor": 12.4}, {"step": "CH2CH* + H* → C2H4*", "times": "1/2", "rev-vdW-DF2": [0.47, 0.91, 3.4, 5.1, 6.3], "r²SCAN+rVV10": [0.52, 0.99, 2.6, 4.4, 5.8], "optB88-vdW": [0.44, 0.92, 3.3, 5.1, 6.3], "RPBE": [0.41, 0.89, 3.6, 5.3, 6.5], "bonds_at_the_saddle": "C–H 1.61 Å", "log10_prefactor": 13.1}, {"step": "C2H4* → C2H4(g)", "times": "1/2", "rev-vdW-DF2": [1.79, 1.79, -2.3, 1.1, 3.4], "r²SCAN+rVV10": [2.04, 2.04, -4.9, -1.0, 1.6], "optB88-vdW": [1.66, 1.66, -0.9, 2.2, 4.4], "RPBE": [0.95, 0.95, 6.7, 8.5, 9.7], "log10_prefactor": 16.9}, {"step": "C* + O* → CO*", "times": "9", "rev-vdW-DF2": [1.73, 2.56, -13.8, -9.0, -5.7], "r²SCAN+rVV10": [1.88, 2.79, -16.1, -11.0, -7.4], "optB88-vdW": [1.71, 2.54, -13.5, -8.8, -5.5], "RPBE": [1.4, 2.42, -12.3, -7.8, -4.7], "bonds_at_the_saddle": "C–O 1.88 Å", "log10_prefactor": 13.5}, {"step": "CO* + H* → HCO*", "times": "9", "rev-vdW-DF2": [0.12, 0.79, 4.4, 5.9, 6.9], "r²SCAN+rVV10": [0.16, 0.85, 3.7, 5.3, 6.4], "optB88-vdW": [0.1, 0.81, 4.2, 5.7, 6.8], "RPBE": [0.27, 0.8, 4.3, 5.8, 6.8], "bonds_at_the_saddle": "C–H 1.42 Å", "log10_prefactor": 12.8}, {"step": "HCO* + H* → HCHO*", "times": "9", "rev-vdW-DF2": [0.46, 0.87, 3.9, 5.5, 6.7], "r²SCAN+rVV10": [0.49, 0.93, 3.2, 5.0, 6.2], "optB88-vdW": [0.44, 0.88, 3.8, 5.4, 6.6], "RPBE": [0.42, 0.84, 4.1, 5.7, 6.9], "bonds_at_the_saddle": "C–H 1.62 Å", "log10_prefactor": 13.1}, {"step": "HCHO* → HCHO(g)", "times": "9", "rev-vdW-DF2": [2.39, 2.39, -7.8, -3.4, -0.4], "r²SCAN+rVV10": [2.68, 2.68, -10.8, -5.9, -2.5], "optB88-vdW": [2.33, 2.33, -7.1, -2.9, 0.0], "RPBE": [1.0, 3.8, 5.8], "log10_prefactor": 17.6}, {"step": "Mo* → Mo(s)", "reaction_energy_eV": {"rev-vdW-DF2": -1.12, "r²SCAN+rVV10": -1.18, "optB88-vdW": -1.03, "RPBE": -0.99}}]}, {"dose": "H2O", "sum": "3 H2O(g) → 6 H* + 3 O*", "steps": [{"step": "H2O(g) → H2O*", "times": "3", "rev-vdW-DF2": [-0.68, 0.0, 5.3, 5.2, 5.2], "r²SCAN+rVV10": [-0.79, 0.0, 5.3, 5.2, 5.2], "optB88-vdW": [-0.69, 0.0, 5.3, 5.2, 5.2], "RPBE": [-0.29, 0.0, 5.3, 5.2, 5.2]}, {"step": "H2O* → OH* + H*", "times": "3", "rev-vdW-DF2": [-1.43, 0.37, 9.9, 10.3, 10.5], "r²SCAN+rVV10": [-1.58, 0.37, 9.9, 10.3, 10.5], "optB88-vdW": [-1.45, 0.4, 9.5, 10.0, 10.3], "RPBE": [-1.17, 0.54, 8.1, 8.8, 9.3], "bonds_at_the_saddle": "O–H 1.19 Å", "log10_prefactor": 13.5}, {"step": "OH* → H* + O*", "times": "3", "rev-vdW-DF2": [-1.12, 0.65, 8.0, 8.9, 9.6], "r²SCAN+rVV10": [-1.17, 0.69, 7.6, 8.6, 9.3], "optB88-vdW": [-1.12, 0.7, 7.4, 8.5, 9.2], "RPBE": [-1.11, 0.64, 8.1, 9.0, 9.7], "bonds_at_the_saddle": "O–H 1.16 Å", "log10_prefactor": 14.6}]}]}, "competing_reactions": {"fastest_steps_of_each_reactant_and_ligand": {"MoO2(acac)2*": [{"step": "MoO2(acac)2* → MoO2(acac)* + acac*", "values": "as above"}, {"step": "MoO2(acac)2* → MoO(acac)2* + O*", "rev-vdW-DF2": [10.6, 10.9, 11.2], "r²SCAN+rVV10": [-1.76, 0.24, 10.1, 10.5, 10.8], "optB88-vdW": [-1.47, 0.2, 10.5, 10.8, 11.1], "RPBE": [-0.64, 0.46, 7.7, 8.5, 9.1], "bonds_at_the_saddle": "Mo–O 2.32 Å", "log10_prefactor": 12.6}, {"step": "MoO2(acac)2* → MoO2(CH3C(O)CC(CH3)O)(acac)* + H*", "rev-vdW-DF2": [7.8, 8.7, 9.3], "r²SCAN+rVV10": [-1.36, 0.68, 6.9, 7.9, 8.6], "optB88-vdW": [-0.97, 0.68, 6.9, 7.9, 8.7], "RPBE": [0.07, 0.7, 6.6, 7.7, 8.5], "bonds_at_the_saddle": "C–H 1.57 Å", "log10_prefactor": 13.9}, {"step": "MoO2(acac)2* → MoO2(acac)2(g)", "rev-vdW-DF2": [6.0, 6.0, -42.7, -31.5, -23.7], "r²SCAN+rVV10": [6.67, 6.67, -49.8, -37.4, -28.7], "optB88-vdW": [5.95, 5.95, -42.2, -31.1, -23.3], "RPBE": [2.74, 2.74, -8.0, -2.9, 0.7], "log10_prefactor": 21.3}], "H2O*": [{"step": "H2O* + O* → 2 OH*", "rev-vdW-DF2": [-0.32, 0.23, 10.3, 10.5, 10.6], "r²SCAN+rVV10": [-0.41, 0.2, 10.6, 10.8, 10.9], "optB88-vdW": [-0.34, 0.25, 10.1, 10.3, 10.5], "RPBE": [-0.06, 0.45, 7.9, 8.5, 9.0], "bonds_at_the_saddle": "O–H 1.19 Å, H–O 1.23 Å", "log10_prefactor": 12.5}, {"step": "acac* + H2O* → Hacac* + OH*", "rev-vdW-DF2": [-0.2, 0.17, 10.2, 10.3, 10.4], "r²SCAN+rVV10": [-0.29, 0.16, 10.4, 10.5, 10.5], "optB88-vdW": [-0.09, 0.2, 10.0, 10.1, 10.2], "RPBE": [0.09, 0.43, 7.6, 8.1, 8.5], "bonds_at_the_saddle": "O–H 1.35 Å, O–H 1.13 Å", "log10_prefactor": 11.9}, {"step": "H2O* → OH* + H*", "values": "as above"}, {"step": "H2O* → H2O(g)", "rev-vdW-DF2": [0.68, 0.68, 8.4, 9.4, 10.2], "r²SCAN+rVV10": [0.79, 0.79, 7.2, 8.5, 9.3], "optB88-vdW": [0.69, 0.69, 8.3, 9.4, 10.1], "RPBE": [0.29, 0.29, 12.5, 12.9, 13.1], "log10_prefactor": 15.4}], "acac*": [{"step": "acac* → CH3CCHC(CH3)O* + O*", "rev-vdW-DF2": [-1.75, 0.35, 10.2, 10.7, 11.1], "r²SCAN+rVV10": [-1.87, 0.32, 10.5, 11.0, 11.3], "optB88-vdW": [-1.69, 0.42, 9.4, 10.1, 10.6], "RPBE": [0.46, 9.0, 9.7, 10.2], "bonds_at_the_saddle": "C–O 1.85 Å", "log10_prefactor": 13.8}, {"step": "acac* + H2O* → Hacac* + OH*", "values": "as above"}, {"step": "acac* → CH3C(O)CC(CH3)O* + H*", "values": "as above"}]}, "the_precursor_alone": {"about": "One dose and purge of the precursor on the clean face at 400 °C, in rev-vdW-DF2's simulation.", "gases_given_off_less_taken_up_per_nm2": {"H2(g)": 6.5, "MoO2(acac)2(g)": -0.93, "CO(g)": 0.32}, "left_on_each_nm2": {"O*": 5.2, "C2*": 4.1, "C*": 0.69}, "one_of_its_routes": "MoO2(acac)2(g) → Mo(s) + 7 H2(g) + 5 C2* + 6 O*", "steps": [{"step": "MoO2(acac)2(g) → MoO2(acac)2*", "values": "as above"}, {"step": "MoO2(acac)2* → MoO2(acac)* + acac*", "values": "as above"}, {"step": "MoO2(acac)* → MoO(acac)* + O*", "values": "as above"}, {"step": "MoO(acac)* → MoO* + acac*", "rev-vdW-DF2": [0.57, 0.98, 2.5, 4.3, 5.6], "r²SCAN+rVV10": [0.58, 1.04, 1.8, 3.7, 5.1], "optB88-vdW": [0.51, 0.91, 3.1, 4.8, 6.0], "RPBE": [0.62, 1.09, 1.2, 3.3, 4.7], "bonds_at_the_saddle": "Mo–O 2.86 Å", "log10_prefactor": 12.9}, {"step": "acac* → CH3C(O)CC(CH3)O* + H*", "times": "2", "values": "as above"}, {"step": "CH3C(O)CC(CH3)O* → CH3CCC(CH3)O* + O*", "times": "2", "values": "as above"}, {"step": "CH3CCC(CH3)O* → CH3CCCCH3* + O*", "times": "2", "values": "as above"}, {"step": "CH3CCCCH3* → CH3CCCCH2* + H*", "times": "2", "values": "as above"}, {"step": "CH3CCCCH2* → CH3CCCCH* + H*", "times": "2", "values": "as above"}, {"step": "CH3CCCCH* → CH2CCCCH* + H*", "times": "2", "values": "as above"}, {"step": "CH2CCCCH* → CHCCCCH* + H*", "times": "2", "values": "as above"}, {"step": "CHCCCCH* → CHCCC* + CH*", "times": "2", "values": "as above"}, {"step": "CHCCC* → CHC* + C2*", "times": "2", "values": "as above"}, {"step": "CHC* → C2* + H*", "times": "2", "values": "as above"}, {"step": "MoO* → Mo(s) + O*, as at a kink, with no saddle by assumption", "reaction_energy_eV": {"rev-vdW-DF2": -1.58, "r²SCAN+rVV10": -1.63, "optB88-vdW": -1.51, "RPBE": -1.52}}, {"step": "CH* → C* + H*", "times": "2", "values": "as above"}, {"step": "2 C* → C2*", "rev-vdW-DF2": [-0.13, 1.65, -4.3, -1.3, 0.9], "r²SCAN+rVV10": [-0.1, 1.72, -5.0, -1.9, 0.4], "optB88-vdW": [-0.21, -3.5, -0.6, 1.4], "RPBE": [-0.35, 1.39, -1.5, 1.1, 2.8], "bonds_at_the_saddle": "C–C 2.06 Å", "log10_prefactor": 13.2}, {"step": "2 H* → H2*, with no saddle by assumption", "times": "7", "note": "Many starts of H2* fell apart as they relaxed on the learned potential PET-MAD, so the simulation lets it split and rejoin with no saddle, beside any path that has one. DFT didn't test that.", "reaction_energy_eV": {"rev-vdW-DF2": 1.01, "r²SCAN+rVV10": 1.13, "optB88-vdW": 0.99, "RPBE": 0.95}}, {"step": "H2* → H2(g)", "times": "7", "rev-vdW-DF2": [0.4, 0.4, 10.5, 11.1, 11.6], "r²SCAN+rVV10": [0.49, 0.49, 9.5, 10.3, 10.9], "optB88-vdW": [0.35, 0.35, 11.0, 11.6, 11.9], "RPBE": [0.21, 0.21, 12.6, 12.8, 13.0], "log10_prefactor": 14.7}]}, "by_thermodynamics": {"about": "Each reactant's most favourable overall reaction by itself or with the film, whatever its rate, among the calculated solids and this network's gases, by rev-vdW-DF2's free energy at 300 °C.", "MoO2(acac)2": {"reaction": "22 Mo(s) + MoO2(acac)2(g) → 10 Mo2C(s) + 3 MoO2(s) + 7 H2(g)", "electronic energy, and free energy at 200, 300 and 400 °C with each gas at 1 bar, in eV": {"rev-vdW-DF2": [-9.83, -14.19, -14.71, -15.26], "r²SCAN+rVV10": [-9.15, -13.51, -14.02, -14.58], "optB88-vdW": [-9.86, -14.22, -14.74, -15.29], "RPBE": [-4.79, -9.15, -9.66, -10.22]}, "agreement": "The functionals agree on the sign at 300 °C, where they differ by up to 5.08 eV, or 38% of its mean size."}, "H2O": {"reaction": "1/2 Mo(s) + H2O(g) → 1/2 MoO2(s) + H2(g)", "electronic energy, and free energy at 200, 300 and 400 °C with each gas at 1 bar, in eV": {"rev-vdW-DF2": [-0.71, -0.67, -0.63], "r²SCAN+rVV10": [-0.76, -0.72, -0.67, -0.63], "optB88-vdW": [-0.9, -0.86, -0.81, -0.77], "RPBE": [-0.23, -0.15, -0.11]}}}, "decomposition_in_the_gas": {"method": "Single points in Gaussian bases in our DFT code, on PBE0-D3(BJ) structures, for the single steps that a search with the learned potential OrbMol-v2 found likeliest. Saddles have transition-state theory's rates, and bonds that break without one a ceiling, from rejoining at every collision. The rates are for 10 Pa of the vapour in 100 Pa of N2, and are forward ones alone, so less is lost where the products rejoin. Surfaces, chains and routes of several steps aren't counted, and can be far faster. Against 5 measured rates of silanes' and aluminium alkyls' eliminations at high pressure, the rates were off by a mean factor of 18.1 in ωB97M-V, 19.8 in PBE0-D3(BJ) and 86.0 in r²SCAN-D4. As free-energy barriers, in ωB97M-V, 8 differences between them of over 0.2 eV (0.68 on average) were 29% off, and 100% had the right sign. So ωB97M-V missed our pass mark (tenfold, with differences under 50% off and 85% right in sign). No transition metal's rate was checked, nor the slowing at low pressure. These rates aren't in the simulation.", "MoO2(acac)2": {"fastest_at_400_°C": "MoO2(acac)2 → MoO2(CH3C(O)CHC(CH2)O) + Hacac", "log10 of the calculated channels' forward rate per second at 200, 300 and 400 °C": {"ωB97M-V": [-7.6, -4.1, -1.4], "PBE0-D3(BJ)": [-6.2, -2.9, -0.6], "r²SCAN-D4": [-5.9, -2.7, -0.4], "ωB97M(2)": [-8.1, -4.5, -2.0], "CCSD(T)": [-8.0, -4.4, -1.9]}}, "H2O": {"fastest_at_400_°C": "H2O → OH + H", "log10 of a ceiling on the calculated channels' forward rate per second at 200, 300 and 400 °C": {"ωB97M-V": [-45.4, -36.0, -29.4], "PBE0-D3(BJ)": [-44.1, -35.0, -28.5], "r²SCAN-D4": [-44.1, -34.9, -28.5], "ωB97M(2)": [-45.7, -36.3, -29.6], "CCSD(T)": [-45.7, -36.3, -29.6]}}}}, "simulated_growth": {"about": "Simulated every 25 °C. Growth is the metal's atoms a nm² in the last cycle, and counts from 0.15. It's unlimited, as in chemical vapour deposition, if it's over 30 or if a dose of the precursor by itself still deposits over a quarter as much after 200 to 1,900 s of it, on the shared steps, which lack any traps or routes that this cycle's add. That deposit may then still be changing, by tenfold or more. What one reactant deposits otherwise is named at about that share, and etching is a net loss of the metal. Such rates assume an endless supply of gas. Self-limited growth needn't be saturated, since the cycle may clear the residues that stop a reactant by itself. A window is where growth is self-limited, the metal's share of the deposit is within 9 at.% of the film's, the precursor doesn't go on depositing with its residues, and no foreign solid is named. One is named only if it's favoured at the end of every dose (in unlimited growth, of the precursor's), among the elements and the incomplete set of compounds, nearly all binary, that were calculated. The face also has to hold over one atom a nm² of each of its foreign elements, even if only in whole ligands, so a solid may be favoured within a window too. Of several, the one that gains most for each of its atoms is named, though another may be more stable. All four functionals put every checked deposition from a halide, a carbonyl or RuO4 too far uphill, by about half of its enthalpy's mean size, so a lack of growth, or etching, may be false even where they agree.", "doubt": "The precursor's carbon has no sink in the model's main runs, so any that stays shuts the face, and limits the growth by assumption. A lack of deposition by the precursor alone, or a window's upper end, is therefore no sign that it's stable. In the other limit, if its carbon can also become graphite with no barrier, which may be too easy, the precursor alone first goes on depositing at 625 °C in rev-vdW-DF2. Only bare C atoms and chains become graphite, so any other fragments can jam the face, and delay that by over 100 K. Near or below the simulated amounts of O*, DFT's layers rebuild the face or react, so their saturation is unsure, and a real face may go on reacting.", "rev-vdW-DF2": {"outcomes": {"50 to 225 °C": "no growth of Mo, with solid C favoured", "250 to 650 °C": "no growth of Mo, with solid MoO2 favoured"}, "°C": [100, 150, 200, 250, 300, 350, 400], "Mo in a cycle": [0, 0, 0, 0, 0, 0, 0], "Mo from the precursor alone, with no sink for its carbon": [0, 0, 0, 0, 0, 0, 0], "C left in broken ligands by its first dose": [5.0, 6.1, 9.4, 9.3, 9.2, 9.0, 9.0], "at_400_°C_where_the_cycles_give_no_growth": {"left_on_each_nm2": {"O*": 14}}}, "r²SCAN+rVV10": {"outcomes": {"50 to 225 °C": "no growth of Mo, with solid C favoured", "250 to 650 °C": "no growth of Mo, with solid MoO2 favoured"}, "°C": [100, 150, 200, 250, 300, 350, 400], "Mo in a cycle": [0, 0, 0, 0, 0, 0, 0], "Mo from the precursor alone, with no sink for its carbon": [0, 0, 0, 0, 0, 0, 0], "Mo from the precursor alone, if its residues can form solids, and its carbon graphite, with no barrier": [0, 0.014, 0.014, 0, 0, 0, 0], "C left in broken ligands by its first dose": [5.1, 5.8, 9.4, 9.3, 9.3, 9.1, 9.0], "at_400_°C_where_the_cycles_give_no_growth": {"left_on_each_nm2": {"O*": 14}}}, "optB88-vdW": {"outcomes": {"50 to 200 °C": "no growth of Mo, with solid C favoured", "225 to 650 °C": "no growth of Mo, with solid MoO2 favoured"}, "°C": [100, 150, 200, 250, 300, 350, 400], "Mo in a cycle": [0, 0, 0, 0, 0, 0, 0], "Mo from the precursor alone, with no sink for its carbon": [0, 0, 0, 0, 0, 0, 0], "Mo from the precursor alone, if its residues can form solids, and its carbon graphite, with no barrier": [0, 0.0066, 0, 0, 0, 0], "C left in broken ligands by its first dose": [5.7, 9.7, 9.6, 9.3, 9.1, 8.8, 8.9], "at_400_°C_where_the_cycles_give_no_growth": {"left_on_each_nm2": {"O*": 14}}}, "RPBE": {"outcomes": {"50 to 350 °C": "no growth of Mo, with solid C favoured", "375 to 625 °C": "no growth of Mo, with solid Mo4O11 favoured", "650 °C": "etching"}, "°C": [100, 150, 200, 250, 300, 350, 400], "Mo in a cycle": [0, 0, 0, 0, 0, 0, 0], "Mo from the precursor alone, with no sink for its carbon": [0, 0, 0, 0, 0, 0, 0], "Mo from the precursor alone, if its residues can form solids, and its carbon graphite, with no barrier": [0, 0, 0, 0, 0, 0, 0], "C left in broken ligands by its first dose": [5.4, 7.1, 6.7, 5.6, 4.7, 4.5, 4.4], "at_400_°C_where_the_cycles_give_no_growth": {"left_on_each_nm2": {"O*": 14}}}, "rev-vdW-DF2, if every adsorbate crowds every other": {"50 to 225 °C": "no growth of Mo, with solid C favoured", "250 to 650 °C": "no growth of Mo, with solid MoO2 favoured"}}, "one_simulated_cycle": {"about": "Cycle 100 of rev-vdW-DF2's simulation at 400 °C, on each nm². Only the largest amounts are given.", "doses": [{"dose": "MoO2(acac)2", "gases_given_off_less_taken_up": {}, "left_after_its_purge": {"O*": 14}}, {"dose": "H2O", "gases_given_off_less_taken_up": {}, "left_after_its_purge": {"O*": 14}}]}, "simulated_window_up_to_400_°C": {"rev-vdW-DF2": "none", "r²SCAN+rVV10": "none", "optB88-vdW": "none", "RPBE": "none", "agreement": "No functional has one.", "rev-vdW-DF2, if every adsorbate crowds every other": "none"}}